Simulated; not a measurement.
{"material": "amorphous Si₇₈Al₂₂ oxynitride with 68% N", "nominal_atomic_percent": {"Al": 9.13, "N": 39.79, "O": 18.72, "Si": 32.36}, "how_its_cells_were_made": "The learned potential PET-MAD-S 1.6 cooled 6 melts of about 100 atoms (starting temperature 3900 to 4300 K) at 85 to 94 K/ps, with its pressure corrected to DFT's, to 45% of their starting temperature, and then to 300 K in a few ps. VASP, in r²SCAN+rVV10 without spin, then relaxed each glass's atoms and volume at 0 K. Springs kept the hot anions from pairing. So fast a quench leaves more disorder than a real glass has, and the composition may really crystallise or unmix.", "cell": "Number 5 of 6. One cell's values scatter about the glass's.", "atoms_in_the_cell": {"Al": 10, "N": 40, "O": 19, "Si": 32}, "structure": {"method": "A learned potential's quench, last relaxed in r²SCAN+rVV10 by our DFT code.", "cubic_cell_side_angstrom": 10.34, "positions_angstrom": {"Al": [[9.05, 4.95, 8.67], [7.41, 8.13, 9.92], [4.32, 6.07, 0.77], [9.3, 9.75, 7.92], [7.12, 1.55, 6.61], [1.46, 1.06, 7.38], [10.12, 7.23, 9.87], [2.31, 3.35, 1.08], [0.23, 1.33, 4.49], [5.13, 8.32, 2.55]], "N": [[2.61, 8.65, 5.0], [8.3, 4.24, 10.16], [0.87, 9.7, 7.81], [0.33, 2.16, 6.15], [2.52, 1.74, 0.19], [6.37, 2.44, 0.58], [8.48, 1.05, 7.62], [0.49, 2.08, 8.63], [0.29, 5.16, 9.65], [8.81, 9.1, 2.18], [4.66, 0.65, 1.33], [5.0, 2.1, 8.6], [7.11, 8.86, 4.37], [8.82, 3.85, 7.32], [7.93, 3.59, 2.54], [4.64, 2.27, 4.09], [2.27, 3.75, 5.3], [3.62, 8.64, 7.73], [10.19, 4.97, 2.05], [7.76, 6.38, 3.1], [9.18, 6.68, 8.05], [3.02, 6.4, 5.97], [1.45, 7.09, 8.59], [0.93, 7.39, 1.03], [6.55, 7.68, 8.4], [8.95, 9.13, 9.7], [4.67, 9.87, 3.78], [2.37, 9.74, 2.29], [5.88, 5.13, 1.22], [7.42, 6.19, 5.9], [5.24, 10.08, 9.16], [5.72, 0.43, 6.35], [7.1, 3.06, 5.58], [4.7, 4.01, 6.41], [1.8, 6.31, 3.44], [3.08, 4.56, 8.22], [6.96, 0.91, 3.0], [2.62, 9.26, 10.18], [2.61, 5.16, 0.63], [9.55, 4.44, 4.85]], "O": [[0.42, 0.27, 0.57], [5.82, 4.5, 9.01], [5.86, 4.65, 3.95], [0.46, 2.96, 0.75], [5.4, 7.07, 3.71], [10.31, 2.5, 3.28], [8.4, 8.76, 6.77], [4.43, 7.1, 9.72], [2.17, 1.06, 4.33], [2.61, 3.17, 2.71], [5.25, 8.16, 5.9], [8.5, 6.93, 0.49], [9.32, 0.18, 4.4], [8.59, 1.18, 1.0], [0.45, 7.29, 5.76], [0.83, 5.04, 6.91], [3.73, 7.56, 1.73], [3.15, 0.97, 7.14], [6.52, 8.19, 1.3]], "Si": [[9.26, 10.04, 0.77], [8.03, 7.57, 1.93], [4.67, 3.73, 8.13], [2.09, 8.78, 8.57], [2.29, 8.35, 1.26], [3.66, 7.94, 6.2], [2.95, 2.64, 4.15], [8.13, 4.44, 5.88], [6.79, 4.95, 2.65], [1.2, 6.01, 1.99], [5.75, 9.54, 5.21], [0.86, 1.64, 10.17], [1.99, 5.44, 9.31], [5.24, 1.01, 2.98], [0.6, 3.87, 5.75], [8.11, 9.96, 3.52], [3.02, 0.28, 0.88], [9.51, 3.9, 3.23], [1.83, 7.08, 4.84], [0.38, 6.62, 7.22], [4.63, 0.64, 7.71], [6.87, 7.06, 4.45], [5.57, 3.46, 5.01], [3.14, 4.77, 6.44], [9.82, 4.29, 0.54], [9.55, 2.31, 7.54], [4.98, 8.31, 8.8], [7.77, 7.35, 7.22], [5.39, 1.24, 10.12], [6.62, 4.09, 0.04], [7.51, 2.06, 1.82], [2.88, 9.88, 3.89]]}}, "density": {"method": "The volume that VASP's r²SCAN+rVV10 gave after the learned potential's quench.", "known_error": "It was 4% from the measured density (root mean square) in 45 oxide glasses and dense films.", "g_per_cm3": 3.05}, "thermal_conductivity": {"method": "Calculated by the harmonic theory of Allen and Feldman, in r²SCAN+rVV10 without spin, by our plane-wave PAW DFT code. That relaxed the cell's atoms again at its volume, to 0.003 eV/Å, and found its force constants by perturbation theory, at 500 eV and Γ. They were interpolated to 4×4×4 wavevectors, with the long-ranged forces of the Born charges. A mode's diffusivity sums its couplings to the others by the heat flux, and we gave that sum's delta function a Gaussian's standard deviation of 1.7 meV, which is four spacings of the lower half of the modes. The modes have Bose–Einstein statistics, and the structure is frozen at every temperature. Anharmonicity, the long free paths of sound waves, any electrons' heat and a film's interfaces are left out.", "known_error": "It usually reads low, and it failed its check on films. For about 55 bulk oxide glasses at room temperature, it gave a median 0.8 of the measured value, and 0.65 to 1.1 for eight in ten. About a quarter of those were measured as diffusivities, which we multiplied by our own heat capacities. For 19 oxide and nitride films the median was 0.8 too, but that range was 0.5 to 1.6, and it predicted the changes between one laboratory's films no better than assuming none. In–Zn and In–Ga–Zn oxides read 0.45 to 0.75, and no oxide of Hf or Zr could be checked. Other temperatures are nearly unchecked, and the cold values can be much lower still, as Si₃N₄'s was at 100 K.", "cautions": ["Some of these results are doubtful; see the notes after them."], "at_300_k_w_per_m_k": 1.35, "along_x_y_and_z_at_300_k_w_per_m_k": [1.31, 1.32, 1.4], "by_temperature_w_per_m_k": {"100 K": 0.489, "150 K": 0.792, "200 K": 1.03, "250 K": 1.21, "300 K": 1.35, "400 K": 1.53, "500 K": 1.64, "600 K": 1.71}, "notes_on_the_results": {"cautions": ["In this cell, halving or doubling the Gaussian changes the value at 100 K by 16%."]}}, "dielectric_response": {"method": "Perturbation theory in r²SCAN+rVV10 by our DFT code, on a shifted 2×2×2 mesh, with the ions' part from the harmonic modes at Γ. One soft mode can dominate that part in a cell.", "known_error": "These weren't themselves checked against measurements. In 356 oxide cells both constants were a median 2% above those of a method in VASP, whose static constant erred by about 25% against measured oxides. That one was 1.6 to 1.8 times too high for five of nine films with much La or Zr, and only 0.4 to 0.6 of the four highest measured constants, those of Nb₂O₅, SrTa₂O₆, LaLuO₃ and a bismuth borate.", "electronic_dielectric_constant": 3.72, "static_dielectric_constant": 8.52, "mean_born_charges_e": {"Al": 2.78, "N": -2.39, "O": -2.01, "Si": 3.31}}, "run_times": ["r²SCAN+rVV10 relaxation, perturbation theory with a field and Allen–Feldman sums in our DFT code (101 atoms): 382 s on 16 vCPUs (AMD EPYC)."]}